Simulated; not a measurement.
{"material": "amorphous Al₀.₆Ca₀.₄O₀.₇₉N₀.₃₄ on Si", "family": "amorphous insulators on silicon, germanium and other cubic channels", "design": {"channel": "Si", "host": "Al", "guest": "Ca", "share": 0.4, "nitrogen": 0.3}, "what": "one cell of amorphous Al₀.₆Ca₀.₄O₀.₇₉N₀.₃₄", "formula": "Al36Ca24N20O48", "method": "Quenched from the melt with the learned potential PET-MAD, which also gave the vibrations, and relaxed with its cell in r²SCAN (our DFT code). The gap with vibrations is from one snapshot, so its difference from the gap at rest is noisy. A gap is at Γ. It passes over one filled level for every 20 anions, and up to as many empty ones that are spread over fewer than ten atoms. Our DFT code is version 0.2.0, and VASP is version 6.6.1, in our patched build r10. PET-MAD gives forces in two ways, as the gradient of its energy and by a quicker direct prediction, which needn't agree with it. This cell was quenched with the gradient, and the glasses in the method's own check against measurements with the direct forces. The optical permittivity is from r²SCAN in VASP.", "check_against_measurements": {"summary": "This method failed its check, against internal photoemission from one group on 12 channels and photoemission from seven groups on silicon. Between channels, a change in the insulator's conduction edge over the channel's valence edge was 0.68 eV off (root mean square), where 0.5 was allowed and predicting no change gives 0.70. A change of insulator was 0.69 eV off for electrons, against 0.64, and 0.87 for holes, against 0.92. Without silica, both were about twice as far off as predicting no change. Against internal photoemission, the conduction edges of insulators other than silica lay 0.5 eV too low on silicon, on average, and 0.5 eV too high on germanium. Barriers for holes were 0.7 eV too high on average, and Al₂O₃'s and HfO₂'s on silicon 0.9 to 2.3 eV too high. Nine of the alloy channels weren't compared, SiGe among them. The channel's gap, which the barrier for electrons subtracts, is unchecked, as are the density, the permittivity and the bonds.", "properties": {}}, "caveats": ["By our own rule, a cell is partly crystallised if its cations' strongest Bragg peak is over half a perfect crystal's. Glassy ones have 0.15 to 0.4 of it, and some lie between.", "The hybrid's gaps of these glasses can miss those of real films by about 2 eV either way. Silica's is 9.9 eV against a measured 8.9 (Afanas'ev and Stesmans, 2000)."], "quench_ps": 13.8, "partly_crystallised": false, "density_g_cm3": 2.976, "optical_permittivity_zz": 3.423, "gap_ev": {"r2scan": 2.719, "hse06": 3.463, "dielectric_dependent_pbe0": 4.513, "dielectric_dependent_pbe0_with_vibrations": 4.516}, "cations": {"Al": {"anions_around": 4.111, "median_bond_angstrom": 1.823}, "Ca": {"anions_around": 5.542, "median_bond_angstrom": 2.413}}, "largest_force_left_ev_angstrom": 0.027, "structure_from_learned_potential": {"lattice_angstrom": [[11.846, 0.0, 0.0], [0.0, 11.846, 0.0], [0.0, 0.0, 11.846]], "sites_fractional": [["Al", 0.629, 0.1665, 0.59], ["Ca", 0.8783, 0.7383, 0.5701], ["Al", 0.0068, 0.8257, 0.8659], ["O", 0.185, 0.5833, 0.1618], ["O", 0.5089, 0.6281, 0.4071], ["O", 0.6028, 0.7139, 0.9839], ["Al", 0.7512, 0.3707, 0.9562], ["O", 0.294, 0.6511, 0.4992], ["N", 0.9027, 0.6685, 0.3736], ["O", 0.8909, 0.7381, 0.9202], ["Ca", 0.1518, 0.4198, 0.2865], ["Al", 0.2188, 0.7228, 0.2062], ["O", 0.99, 0.8559, 0.7221], ["N", 0.6236, 0.4874, 0.6818], ["Al", 0.6322, 0.6432, 0.666], ["Ca", 0.5289, 0.2279, 0.0445], ["Al", 0.6742, 0.5945, 0.0392], ["O", 0.7396, 0.9739, 0.7718], ["Ca", 0.3498, 0.0004, 0.7346], ["O", 0.0254, 0.9437, 0.948], ["Ca", 0.809, 0.3932, 0.6823], ["Al", 0.9248, 0.6724, 0.0568], ["N", 0.5204, 0.1443, 0.6938], ["Al", 0.3299, 0.5929, 0.8684], ["O", 0.3847, 0.2069, 0.8953], ["O", 0.5241, 0.8666, 0.8426], ["O", 0.8535, 0.9193, 0.5146], ["O", 0.2168, 0.8315, 0.1035], ["Ca", 0.0818, 0.2065, 0.6691], ["N", 0.0913, 0.3941, 0.7624], ["N", 0.1482, 0.1653, 0.9607], ["Al", 0.9423, 0.5179, 0.4033], ["O", 0.572, 0.5262, 0.1262], ["Ca", 0.8645, 0.2524, 0.4497], ["O", 0.7131, 0.5028, 0.3136], ["Al", 0.9745, 0.4377, 0.8599], ["O", 0.7839, 0.1988, 0.2933], ["N", 0.4907, 0.7007, 0.6853], ["O", 0.7057, 0.1507, 0.0846], ["O", 0.4205, 0.4685, 0.5492], ["O", 0.3621, 0.1448, 0.1102], ["Al", 0.8852, 0.4755, 0.1378], ["Al", 0.5029, 0.7152, 0.8603], ["O", 0.7286, 0.7161, 0.7557], ["Ca", 0.5396, 0.7484, 0.1735], ["Ca", 0.7169, 0.861, 0.9207], ["Al", 0.1256, 0.871, 0.6425], ["Al", 0.5046, 0.0271, 0.3986], ["N", 0.3188, 0.9695, 0.9341], ["Al", 0.1426, 0.6626, 0.4615], ["Al", 0.3453, 0.7044, 0.6369], ["Ca", 0.8818, 0.0219, 0.6745], ["O", 0.1606, 0.214, 0.2549], ["O", 0.0885, 0.7193, 0.5899], ["Ca", 0.2998, 0.859, 0.434], ["Ca", 0.9435, 0.9642, 0.1199], ["O", 0.3991, 0.3606, 0.7325], ["O", 0.9744, 0.1215, 0.8156], ["Al", 0.3863, 0.5465, 0.4236], ["O", 0.1136, 0.9388, 0.5082], ["O", 0.2803, 0.8396, 0.641], ["Al", 0.1069, 0.2244, 0.1154], ["Al", 0.9971, 0.7723, 0.2962], ["O", 0.9859, 0.7699, 0.146], ["O", 0.2864, 0.5905, 0.7211], ["N", 0.8748, 0.3196, 0.8815], ["Al", 0.7754, 0.6404, 0.2857], ["Al", 0.2478, 0.8274, 0.9597], ["N", 0.4736, 0.5482, 0.8561], ["Al", 0.6359, 0.189, 0.3059], ["Al", 0.4727, 0.947, 0.9568], ["N", 0.8005, 0.6172, 0.1319], ["O", 0.9557, 0.9236, 0.3143], ["O", 0.7672, 0.2066, 0.6212], ["Ca", 0.3607, 0.2406, 0.2715], ["Ca", 0.2095, 0.4351, 0.5958], ["O", 0.3665, 0.7163, 0.2299], ["Ca", 0.1765, 0.1193, 0.4221], ["O", 0.3588, 0.7294, 0.9212], ["Al", 0.4864, 0.2556, 0.7977], ["Al", 0.2983, 0.1187, 0.9786], ["N", 0.3418, 0.438, 0.3243], ["Ca", 0.6315, 0.4892, 0.4775], ["Ca", 0.7078, 0.1384, 0.8496], ["Ca", 0.6065, 0.8911, 0.6656], ["O", 0.862, 0.4358, 0.5017], ["Al", 0.6529, 0.4245, 0.2028], ["O", 0.1583, 0.0131, 0.7339], ["Al", 0.6023, 0.4676, 0.8391], ["Al", 0.6357, 0.0151, 0.1089], ["O", 0.5765, 0.0527, 0.9639], ["Al", 0.4563, 0.5002, 0.6937], ["N", 0.1452, 0.7545, 0.3388], ["Al", 0.9781, 0.9739, 0.4543], ["O", 0.9866, 0.1191, 0.4989], ["O", 0.221, 0.2514, 0.5518], ["N", 0.5545, 0.8951, 0.4638], ["O", 0.1387, 0.7595, 0.8761], ["Al", 0.1303, 0.5068, 0.0496], ["Ca", 0.2401, 0.3412, 0.8798], ["O", 0.9135, 0.55, 0.7668], ["Al", 0.8124, 0.6276, 0.8395], ["O", 0.5061, 0.9154, 0.1008], ["O", 0.23, 0.5221, 0.9422], ["O", 0.5971, 0.0492, 0.2602], ["O", 0.7525, 0.9238, 0.1098], ["N", 0.5747, 0.1722, 0.4478], ["Ca", 0.378, 0.5337, 0.1616], ["O", 0.6883, 0.684, 0.5346], ["O", 0.1531, 0.3652, 0.0867], ["N", 0.9562, 0.182, 0.0911], ["Al", 0.0969, 0.0459, 0.868], ["O", 0.5682, 0.3017, 0.2318], ["O", 0.9564, 0.4494, 0.2676], ["Al", 0.5912, 0.7475, 0.436], ["Ca", 0.7479, 0.9254, 0.3398], ["Ca", 0.4071, 0.268, 0.5508], ["O", 0.6767, 0.7515, 0.309], ["N", 0.3534, 0.0424, 0.3691], ["Al", 0.9717, 0.211, 0.9366], ["Ca", 0.3389, 0.9662, 0.1798], ["N", 0.982, 0.5256, 0.0108], ["Ca", 0.0974, 0.6136, 0.7535], ["Al", 0.8181, 0.224, 0.1472], ["N", 0.7277, 0.5223, 0.9147], ["O", 0.0898, 0.5208, 0.4536], ["N", 0.7719, 0.3712, 0.1117], ["N", 0.6117, 0.317, 0.8837]]}, "structure_after_r2scan": {"lattice_angstrom": [[11.859, -0.259, -0.054], [-0.259, 11.822, -0.189], [-0.054, -0.189, 11.873]], "sites_fractional": [["Al", 0.6253, 0.1691, 0.5836], ["Ca", 0.8771, 0.7375, 0.5686], ["Al", 0.0086, 0.8229, 0.8657], ["O", 0.1932, 0.5843, 0.1644], ["O", 0.5063, 0.62, 0.4016], ["O", 0.6084, 0.7157, 0.9856], ["Al", 0.746, 0.3746, 0.9524], ["O", 0.2944, 0.6491, 0.5012], ["N", 0.9066, 0.6714, 0.3738], ["O", 0.8936, 0.7362, 0.9231], ["Ca", 0.1461, 0.4141, 0.2845], ["Al", 0.2226, 0.7277, 0.2076], ["O", 0.9881, 0.8487, 0.7225], ["N", 0.6201, 0.4863, 0.6783], ["Al", 0.6322, 0.642, 0.6636], ["Ca", 0.5327, 0.2317, 0.0429], ["Al", 0.6755, 0.5974, 0.0392], ["O", 0.7368, 0.9738, 0.7667], ["Ca", 0.3467, 0.0074, 0.738], ["O", 0.0167, 0.9447, 0.9473], ["Ca", 0.8041, 0.3977, 0.6802], ["Al", 0.9294, 0.6741, 0.0573], ["N", 0.5185, 0.1455, 0.6889], ["Al", 0.3301, 0.5881, 0.8695], ["O", 0.3827, 0.2014, 0.8899], ["O", 0.5335, 0.8634, 0.8443], ["O", 0.8483, 0.9162, 0.5144], ["O", 0.2225, 0.8289, 0.1007], ["Ca", 0.0847, 0.1961, 0.6657], ["N", 0.0881, 0.3897, 0.7632], ["N", 0.1573, 0.1567, 0.9709], ["Al", 0.939, 0.5195, 0.4001], ["O", 0.5729, 0.5258, 0.1243], ["Ca", 0.8638, 0.2519, 0.4619], ["O", 0.7138, 0.5084, 0.3133], ["Al", 0.9739, 0.4368, 0.8597], ["O", 0.7929, 0.2096, 0.3], ["N", 0.491, 0.6952, 0.6856], ["O", 0.6847, 0.1592, 0.1269], ["O", 0.4123, 0.4644, 0.5506], ["O", 0.3745, 0.1448, 0.1101], ["Al", 0.885, 0.4788, 0.1354], ["Al", 0.5063, 0.7134, 0.8619], ["O", 0.7345, 0.713, 0.7539], ["Ca", 0.5443, 0.7588, 0.1699], ["Ca", 0.7236, 0.8679, 0.9184], ["Al", 0.1264, 0.8687, 0.644], ["Al", 0.5082, 0.028, 0.3983], ["N", 0.3285, 0.9664, 0.9333], ["Al", 0.1438, 0.6632, 0.46], ["Al", 0.3438, 0.7046, 0.6413], ["Ca", 0.8844, 0.0131, 0.6784], ["O", 0.1577, 0.2065, 0.2473], ["O", 0.0897, 0.7175, 0.5889], ["Ca", 0.326, 0.8495, 0.4275], ["Ca", 0.9471, 0.9661, 0.1236], ["O", 0.3953, 0.3578, 0.7309], ["O", 0.9754, 0.1232, 0.8174], ["Al", 0.3819, 0.5417, 0.4296], ["O", 0.1052, 0.9416, 0.5184], ["O", 0.282, 0.8398, 0.6454], ["Al", 0.1036, 0.2203, 0.1086], ["Al", 0.0029, 0.7764, 0.2991], ["O", 0.9913, 0.7744, 0.149], ["O", 0.2843, 0.5887, 0.7226], ["N", 0.8646, 0.3203, 0.8752], ["Al", 0.7778, 0.6445, 0.2855], ["Al", 0.255, 0.8252, 0.9577], ["N", 0.4738, 0.5483, 0.854], ["Al", 0.6419, 0.1875, 0.2921], ["Al", 0.4815, 0.9501, 0.9525], ["N", 0.8038, 0.6189, 0.132], ["O", 0.9601, 0.9267, 0.318], ["O", 0.7624, 0.206, 0.6278], ["Ca", 0.3631, 0.2432, 0.2721], ["Ca", 0.2055, 0.43, 0.5938], ["O", 0.3709, 0.7368, 0.2389], ["Ca", 0.1757, 0.109, 0.4129], ["O", 0.3624, 0.7271, 0.9217], ["Al", 0.481, 0.2571, 0.7942], ["Al", 0.304, 0.1138, 0.9814], ["N", 0.3346, 0.4355, 0.3254], ["Ca", 0.6275, 0.4832, 0.4714], ["Ca", 0.6956, 0.1443, 0.8216], ["Ca", 0.6011, 0.8863, 0.6617], ["O", 0.8564, 0.4416, 0.5006], ["Al", 0.6522, 0.4276, 0.2016], ["O", 0.1563, 0.0123, 0.7418], ["Al", 0.5997, 0.4687, 0.8356], ["Al", 0.6359, 0.0154, 0.114], ["O", 0.5914, 0.0567, 0.9632], ["Al", 0.4528, 0.5016, 0.6929], ["N", 0.1501, 0.757, 0.3408], ["Al", 0.9747, 0.9745, 0.4604], ["O", 0.983, 0.1201, 0.505], ["O", 0.2185, 0.2467, 0.5464], ["N", 0.5438, 0.8896, 0.4612], ["O", 0.1399, 0.7613, 0.8737], ["Al", 0.1322, 0.5065, 0.0515], ["Ca", 0.2357, 0.334, 0.8828], ["O", 0.9141, 0.5472, 0.7704], ["Al", 0.8138, 0.6273, 0.8386], ["O", 0.5099, 0.9185, 0.0951], ["O", 0.233, 0.5161, 0.9455], ["O", 0.5997, 0.0358, 0.2699], ["O", 0.7557, 0.9326, 0.1116], ["N", 0.581, 0.1771, 0.4409], ["Ca", 0.3831, 0.5411, 0.178], ["O", 0.6837, 0.6864, 0.533], ["O", 0.1447, 0.3646, 0.0861], ["N", 0.9464, 0.1835, 0.084], ["Al", 0.0918, 0.0489, 0.8732], ["O", 0.5663, 0.3074, 0.239], ["O", 0.9533, 0.4505, 0.2638], ["Al", 0.5895, 0.7442, 0.432], ["Ca", 0.7502, 0.9287, 0.3399], ["Ca", 0.4038, 0.2624, 0.548], ["O", 0.6784, 0.7519, 0.3085], ["N", 0.3565, 0.045, 0.3696], ["Al", 0.9496, 0.213, 0.9333], ["Ca", 0.346, 0.9661, 0.1796], ["N", 0.984, 0.5273, 0.0119], ["Ca", 0.0964, 0.6126, 0.7472], ["Al", 0.8175, 0.231, 0.1534], ["N", 0.7266, 0.5244, 0.9136], ["O", 0.0868, 0.5197, 0.4509], ["N", 0.7678, 0.3721, 0.1076], ["N", 0.607, 0.3192, 0.8801]]}, "run_times": ["r²SCAN and HSE06 on the channel's crystal in our DFT code (8 atoms): 26 s on 16 vCPUs (Intel Xeon).", "melt and quench of the insulator on the channel with PET-MAD, 10 runs (240 atoms): 596 to 2,521 s each on 16 vCPUs (AMD EPYC, Intel Xeon).", "r²SCAN relaxation of the stack in our DFT code, 10 runs (240 atoms): 106 to 427 s each on 16 vCPUs (AMD EPYC, Intel Xeon).", "melt, quench and vibrations of the glass with PET-MAD, on its energy's gradient, 6 runs (128 atoms): 3,651 to 4,093 s each on 4 vCPUs (AMD EPYC).", "r²SCAN relaxation of the glass in our DFT code, 6 runs (128 atoms): 121 to 482 s each on 16 vCPUs (AMD EPYC, Intel Xeon).", "levels of the glass in our DFT code, once with HSE06 and twice with dielectric-dependent PBE0, 6 runs (128 atoms): 269 to 645 s each on 16 vCPUs (AMD EPYC, Intel Xeon)."]}